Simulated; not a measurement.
{"series": "on α-cristobalite SiO₂(101) with 4.9 single silanols per nm²: first Fe(iPr-amd)₂ binds at O–H and loses iPr-amd as HiPr-amd; and in this step HY replaces the grafted group's iPr-amd with Y, releasing HiPr-amd", "what_changes": "the molecule HY", "about": "These values are gathered from the members' own records, and the series may have further members that aren't given here. A pair of members is compared in the methods that have both. The methods disagree on it if two put it in opposite orders, each by more than any stated margin, and it's otherwise too close to tell if one is within that margin. Signs are counted likewise. A percentage is null where the mean size is within the margin. Agreement between methods doesn't show that they're right.", "quantities": [{"quantity": "the barrier from the lowest earlier minimum on the surface to the saddle, in eV"}, {"quantity": "the largest rise on the whole way from the reactants to the products, any desorption included, in eV", "methods_and_checks": ["Plane-wave PAW DFT on slabs in the DFT code, with no zero-point terms. A learned potential proposed the structures, r²SCAN+rVV10 converged them, and any other method is a single point on those. This sort of step missed our check against measurements. Against 4 measured apparent activation energies, of silanes with silica's OH and of water with Al–CH₃, with zero-point terms added, r²SCAN+rVV10 was off by 0.27 eV on average (31% of their mean size), and too low in 2. On the same structures the error was 0.26 eV (30%) in HSE06-D3(BJ), 0.28 eV (33%) in rev-vdW-DF2, 0.48 eV (56%) in RPBE. Of 5 differences over 0.3 eV between those cases, r²SCAN+rVV10 had the right sign in 3, and was off by 0.45 eV (55%) on average. One reference was measured in supercritical CO₂, and one is our slope through two measured rates. No barrier of a metal precursor, or on a nitride, was checked. As a rough test of energies, one molecule's ligand exchanges in r²SCAN+rVV10 released this share of a whole cycle's measured heat, which includes the film's condensation: 72% for Al₂O₃. RPBE has no dispersion term, so can put a state that dispersion binds, as it does a large adsorbed molecule, far too high. The methods' agreement is therefore also counted without it."], "members": [{"member": "HCOOH", "note": "Its own record lists a doubt.", "r²SCAN+rVV10": 1.29, "HSE06-D3(BJ)": 1.34, "rev-vdW-DF2": 1.2, "RPBE": 0.08, "ωB97M-V": 1.35}, {"member": "H₂", "note": "Its own record lists a doubt.", "r²SCAN+rVV10": 1.69, "HSE06-D3(BJ)": 1.68, "rev-vdW-DF2": 1.57, "RPBE": 0.57, "ωB97M-V": 1.69}, {"member": "H₂O", "note": "Its own record lists a doubt.", "r²SCAN+rVV10": 1.83, "HSE06-D3(BJ)": 1.81, "rev-vdW-DF2": 1.66, "RPBE": 0.56, "ωB97M-V": 1.77}, {"member": "H₂S", "r²SCAN+rVV10": 1.88, "HSE06-D3(BJ)": 1.91, "rev-vdW-DF2": 1.74, "RPBE": 0.48, "ωB97M-V": 1.91}, {"member": "NH₃", "r²SCAN+rVV10": 2.01, "HSE06-D3(BJ)": 2.11, "rev-vdW-DF2": 1.78, "RPBE": 0.68, "ωB97M-V": 2.13}, {"member": "N₂H₄", "note": "No path was found."}], "agreement": {"margin": 0.03, "all methods but RPBE": {"on_each_member's_sign": {"agree": 5, "disagree": 0}, "on_each_pair's_order": {"agree": 10, "disagree": 0}}, "all methods": {"on_each_member's_sign": {"agree": 5, "disagree": 0}, "on_each_pair's_order": {"agree": 7, "disagree": 2, "too_close_to_tell": 1}}, "HSE06-D3(BJ) against r²SCAN+rVV10": {"on_each_member's_sign": {"agree": 5, "disagree": 0}, "on_each_pair's_order": {"agree": 10, "disagree": 0}, "mean_difference": 0.03, "mean_absolute_difference_as_percent_of_the_mean_size": 2.4, "mean_absolute_difference_in_changes_between_members_as_percent_of_their_mean_size": 18.4}, "rev-vdW-DF2 against r²SCAN+rVV10": {"on_each_member's_sign": {"agree": 5, "disagree": 0}, "on_each_pair's_order": {"agree": 10, "disagree": 0}, "mean_difference": -0.15, "mean_absolute_difference_as_percent_of_the_mean_size": 8.6, "mean_absolute_difference_in_changes_between_members_as_percent_of_their_mean_size": 20.2}, "ωB97M-V against r²SCAN+rVV10": {"on_each_member's_sign": {"agree": 5, "disagree": 0}, "on_each_pair's_order": {"agree": 10, "disagree": 0}, "mean_difference": 0.03, "mean_absolute_difference_as_percent_of_the_mean_size": 3.1, "mean_absolute_difference_in_changes_between_members_as_percent_of_their_mean_size": 25.8}, "RPBE against r²SCAN+rVV10": {"on_each_member's_sign": {"agree": 5, "disagree": 0}, "on_each_pair's_order": {"agree": 7, "disagree": 2, "too_close_to_tell": 1}, "mean_difference": -1.27, "mean_absolute_difference_as_percent_of_the_mean_size": 72.8, "mean_absolute_difference_in_changes_between_members_as_percent_of_their_mean_size": 41.7}}}, {"quantity": "the saddle's energy from the gas, in eV"}, {"quantity": "the adsorption energy, in eV", "methods_and_checks": ["Plane-wave PAW DFT on slabs in the DFT code, with no zero-point terms. A learned potential proposed the structures, r²SCAN+rVV10 converged them, and any other method is a single point on those. This sort of step missed our check against measurements. Against 4 measured apparent activation energies, of silanes with silica's OH and of water with Al–CH₃, with zero-point terms added, r²SCAN+rVV10 was off by 0.27 eV on average (31% of their mean size), and too low in 2. On the same structures the error was 0.26 eV (30%) in HSE06-D3(BJ), 0.28 eV (33%) in rev-vdW-DF2, 0.48 eV (56%) in RPBE. Of 5 differences over 0.3 eV between those cases, r²SCAN+rVV10 had the right sign in 3, and was off by 0.45 eV (55%) on average. One reference was measured in supercritical CO₂, and one is our slope through two measured rates. No barrier of a metal precursor, or on a nitride, was checked. As a rough test of energies, one molecule's ligand exchanges in r²SCAN+rVV10 released this share of a whole cycle's measured heat, which includes the film's condensation: 72% for Al₂O₃. RPBE has no dispersion term, so can put a state that dispersion binds, as it does a large adsorbed molecule, far too high. The methods' agreement is therefore also counted without it."], "members": [{"member": "HCOOH", "note": "Its own record lists a doubt.", "r²SCAN+rVV10": -0.76, "HSE06-D3(BJ)": -0.72, "rev-vdW-DF2": -0.68, "RPBE": -0.19, "ωB97M-V": -0.63}, {"member": "H₂", "note": "Its own record lists a doubt.", "r²SCAN+rVV10": -0.08, "HSE06-D3(BJ)": -0.1, "rev-vdW-DF2": -0.08, "RPBE": 0.04, "ωB97M-V": -0.09}, {"member": "H₂O", "note": "Its own record lists a doubt.", "r²SCAN+rVV10": -0.8, "HSE06-D3(BJ)": -0.79, "rev-vdW-DF2": -0.72, "RPBE": -0.41, "ωB97M-V": -0.69}, {"member": "H₂S", "r²SCAN+rVV10": -0.65, "HSE06-D3(BJ)": -0.63, "rev-vdW-DF2": -0.6, "RPBE": -0.19, "ωB97M-V": -0.55}, {"member": "NH₃", "r²SCAN+rVV10": -0.93, "HSE06-D3(BJ)": -0.92, "rev-vdW-DF2": -0.83, "RPBE": -0.47, "ωB97M-V": -0.93}, {"member": "N₂H₄", "r²SCAN+rVV10": -1.15, "HSE06-D3(BJ)": -1.1, "rev-vdW-DF2": -1.03, "RPBE": -0.53, "ωB97M-V": -1.09}], "agreement": {"margin": 0.03, "all methods but RPBE": {"on_each_member's_sign": {"agree": 6, "disagree": 0}, "on_each_pair's_order": {"agree": 15, "disagree": 0}}, "all methods": {"on_each_member's_sign": {"agree": 5, "disagree": 1}, "on_each_pair's_order": {"agree": 14, "disagree": 0, "too_close_to_tell": 1}}, "HSE06-D3(BJ) against r²SCAN+rVV10": {"on_each_member's_sign": {"agree": 6, "disagree": 0}, "on_each_pair's_order": {"agree": 15, "disagree": 0}, "mean_difference": 0.0183, "mean_absolute_difference_as_percent_of_the_mean_size": 3.4, "mean_absolute_difference_in_changes_between_members_as_percent_of_their_mean_size": 7.2}, "rev-vdW-DF2 against r²SCAN+rVV10": {"on_each_member's_sign": {"agree": 6, "disagree": 0}, "on_each_pair's_order": {"agree": 15, "disagree": 0}, "mean_difference": 0.0717, "mean_absolute_difference_as_percent_of_the_mean_size": 9.8, "mean_absolute_difference_in_changes_between_members_as_percent_of_their_mean_size": 12.0}, "ωB97M-V against r²SCAN+rVV10": {"on_each_member's_sign": {"agree": 6, "disagree": 0}, "on_each_pair's_order": {"agree": 15, "disagree": 0}, "mean_difference": 0.065, "mean_absolute_difference_as_percent_of_the_mean_size": 9.4, "mean_absolute_difference_in_changes_between_members_as_percent_of_their_mean_size": 17.2}, "RPBE against r²SCAN+rVV10": {"on_each_member's_sign": {"agree": 5, "disagree": 1}, "on_each_pair's_order": {"agree": 14, "disagree": 0, "too_close_to_tell": 1}, "mean_difference": 0.437, "mean_absolute_difference_as_percent_of_the_mean_size": 60.0, "mean_absolute_difference_in_changes_between_members_as_percent_of_their_mean_size": 48.8}}}, {"quantity": "the reaction energy, in eV", "methods_and_checks": ["Plane-wave PAW DFT on slabs in the DFT code, with no zero-point terms. A learned potential proposed the structures, r²SCAN+rVV10 converged them, and any other method is a single point on those. This sort of step missed our check against measurements. Against 4 measured apparent activation energies, of silanes with silica's OH and of water with Al–CH₃, with zero-point terms added, r²SCAN+rVV10 was off by 0.27 eV on average (31% of their mean size), and too low in 2. On the same structures the error was 0.26 eV (30%) in HSE06-D3(BJ), 0.28 eV (33%) in rev-vdW-DF2, 0.48 eV (56%) in RPBE. Of 5 differences over 0.3 eV between those cases, r²SCAN+rVV10 had the right sign in 3, and was off by 0.45 eV (55%) on average. One reference was measured in supercritical CO₂, and one is our slope through two measured rates. No barrier of a metal precursor, or on a nitride, was checked. As a rough test of energies, one molecule's ligand exchanges in r²SCAN+rVV10 released this share of a whole cycle's measured heat, which includes the film's condensation: 72% for Al₂O₃. RPBE has no dispersion term, so can put a state that dispersion binds, as it does a large adsorbed molecule, far too high. The methods' agreement is therefore also counted without it."], "members": [{"member": "HCOOH", "note": "Its own record lists a doubt.", "r²SCAN+rVV10": -0.09, "HSE06-D3(BJ)": -0.06, "rev-vdW-DF2": -0.06, "RPBE": -0.78, "ωB97M-V": -0.1}, {"member": "H₂", "note": "Its own record lists a doubt.", "r²SCAN+rVV10": 1.42, "HSE06-D3(BJ)": 1.37, "rev-vdW-DF2": 1.35, "RPBE": 0.42, "ωB97M-V": 1.41}, {"member": "H₂O", "note": "Its own record lists a doubt.", "r²SCAN+rVV10": 0.31, "HSE06-D3(BJ)": 0.4, "rev-vdW-DF2": 0.28, "RPBE": -0.5, "ωB97M-V": 0.41}, {"member": "H₂S", "r²SCAN+rVV10": 0.15, "HSE06-D3(BJ)": 0.15, "rev-vdW-DF2": 0.12, "RPBE": -0.71, "ωB97M-V": 0.26}, {"member": "NH₃", "r²SCAN+rVV10": 0.78, "HSE06-D3(BJ)": 0.8, "rev-vdW-DF2": 0.69, "RPBE": -0.06, "ωB97M-V": 0.86}, {"member": "N₂H₄", "r²SCAN+rVV10": 0.69, "HSE06-D3(BJ)": 0.8, "rev-vdW-DF2": 0.62, "RPBE": 0.02, "ωB97M-V": 0.82}], "agreement": {"margin": 0.03, "all methods but RPBE": {"on_each_member's_sign": {"agree": 6, "disagree": 0}, "on_each_pair's_order": {"agree": 14, "disagree": 0, "too_close_to_tell": 1}}, "all methods": {"on_each_member's_sign": {"agree": 2, "disagree": 3, "too_close_to_tell": 1}, "on_each_pair's_order": {"agree": 14, "disagree": 1}}, "HSE06-D3(BJ) against r²SCAN+rVV10": {"on_each_member's_sign": {"agree": 6, "disagree": 0}, "on_each_pair's_order": {"agree": 14, "disagree": 0, "too_close_to_tell": 1}, "mean_difference": 0.0333, "mean_absolute_difference_as_percent_of_the_mean_size": 8.7, "mean_absolute_difference_in_changes_between_members_as_percent_of_their_mean_size": 11.0}, "rev-vdW-DF2 against r²SCAN+rVV10": {"on_each_member's_sign": {"agree": 6, "disagree": 0}, "on_each_pair's_order": {"agree": 15, "disagree": 0}, "mean_difference": -0.0433, "mean_absolute_difference_as_percent_of_the_mean_size": 9.3, "mean_absolute_difference_in_changes_between_members_as_percent_of_their_mean_size": 7.7}, "ωB97M-V against r²SCAN+rVV10": {"on_each_member's_sign": {"agree": 6, "disagree": 0}, "on_each_pair's_order": {"agree": 15, "disagree": 0}, "mean_difference": 0.0667, "mean_absolute_difference_as_percent_of_the_mean_size": 12.8, "mean_absolute_difference_in_changes_between_members_as_percent_of_their_mean_size": 11.0}, "RPBE against r²SCAN+rVV10": {"on_each_member's_sign": {"agree": 2, "disagree": 3, "too_close_to_tell": 1}, "on_each_pair's_order": {"agree": 14, "disagree": 1}, "mean_difference": -0.812, "mean_absolute_difference_as_percent_of_the_mean_size": 141.6, "mean_absolute_difference_in_changes_between_members_as_percent_of_their_mean_size": 22.3}}}]}